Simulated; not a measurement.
{"material": "amorphous SiO₂/largely crystalline HfO₂ with an oxide layer of 75% Zr and 25% Y", "family": "dipole layers between amorphous silica and largely crystalline hafnia", "design": {"dopant": "Y", "codopant": "Zr", "share": 75}, "added_cations_1e14_per_cm2": {"Y": 1.81, "Zr": 5.44}, "method": "Learned potentials made this structure. NEP89 quenched the two films, and PET-MAD relaxed them, and then, with every mass set to 25 u, melted the middle of the stack at 5000 K, held it at 3200 K for 4.5 ps, cooled it to 1400 K in 9 ps and then to 100 K, and relaxed it. r²SCAN at 500 eV (PAW, Γ point, dipole correction) then relaxed it for up to 12 steps, towards 0.12 eV/Å. Atoms tagged 0 stayed where the potentials put them, and those tagged 2 moved as one body. The undoped stacks' and crystalline oxides' values were calculated beforehand in the DFT code, with the same PAW files. A threshold shift is the vacuum step of a blank, which is the same stack with a layer of HfO₂, less this stack's.", "check_against_measurements": "This method missed its check: for six elements, differences between mean shifts were 0.32 V off, where 0.25 was allowed and predicting no change gives 0.44. That supports a large change's direction, and not its size. The other quantities are unchecked. Measured with Y alone, in other stacks: −0.14 V for 0.1 nm of its oxide, and −0.22 V for 0.7 nm (Zheng et al., IEEE Transactions on Electron Devices, 2022). No measured shift was compared for Zr.", "limits": "There is no silicon channel, gate metal or fixed charge, and the layer was put at the interface by hand. The potentials have no explicit long-range electrostatics. PET-MAD's energies favour large dipoles more than r²SCAN's do, so it probably exaggerates differences between layers. The slab's free faces can set its gap. The melt's height is fixed by an assumed volume for each oxide, which the added thickness mostly repeats.", "note": "This is one small glass. Its step scatters from glass to glass by 0.6 to 1.2 V, depending on the layer, so only the mean of many is a prediction. A state's shares are as the DFT code divides it among the atoms, and another division would give other shares.", "zero_of_the_shifts": "The blank only adds HfO₂ to HfO₂, which should shift nothing, yet its vacuum step lies 0.26 ± 0.05 V from that of the stack with no layer, for an unknown cause. So the zero of these shifts is unsure by about that much, and those from the blank were mostly more negative than the measured ones. This layer's mean shift is negative from the blank and positive from the stack with no layer, so the calculation doesn't show which way it moves a threshold.", "threshold_shift_of_all_cells_V": {"mean": -0.12, "standard_error": 0.061, "cells": 127, "mean_from_the_stack_with_no_layer": 0.141}, "r2SCAN": {"vacuum_step_hafnia_less_silica_eV": -0.86, "slab_gap_eV": 4.507, "highest_filled_state_shares": {"Si": 0.0, "O": 0.95, "Hf": 0.04, "Zr": 0.0, "Y": 0.0}, "lowest_empty_state_shares": {"Si": 0.0, "O": 0.4, "Hf": 0.58, "Zr": 0.02, "Y": 0.0}, "threshold_shift_V": -0.381, "largest_force_left_eV_per_angstrom": 0.073, "dopants": {"Y": {"effective_coordination_number": 5.96, "oxygen_bond_angstrom": 2.29, "share_of_its_oxygens_on_Si": 0.27, "share_of_its_oxygens_on_Hf": 0.55}, "Zr": {"effective_coordination_number": 4.57, "oxygen_bond_angstrom": 2.047, "share_of_its_oxygens_on_Si": 0.33, "share_of_its_oxygens_on_Hf": 0.52}}, "Si_O_Si_bridges": 43, "oxygens_on_one_Si": 10, "O_O_bonds": 0}, "structure_from_the_learned_potentials": {"cell_angstrom": [10.5, 10.5, 29.0], "elements": "Si Si O O O O Si Si O Si Si Si O O Si O O O O O Si Si Si O Si Si O O Si Si O Si O O O O O Si Si O O O O O O O O O O O Si O Si O O O Si O O O Si O O O O O O O O Si Si O O O O O Hf Hf Hf O O O Hf O O O O O Hf O Hf O Hf O O O O Hf O O Hf O Hf Hf Hf O O Hf Hf O Hf O O O O O Hf O O O O O Hf Hf Hf O Hf O Hf O O O O O O Hf O O O O O Hf O Hf Zr O Y O Zr O O O O O O O O Zr O Zr Y O O O O Zr Zr", "tags": "11101110100010000010101010011111000100001110011001001010010111100110010111211111121212222121212112221222111211222212111221212112221111222222112111111111111111111111111", "positions_angstrom": [[1.591, 1.64, 11.35], [8.064, 1.089, 9.147], [1.889, 5.658, 9.524], [2.651, 1.291, 7.187], [2.025, 0.378, 10.417], [9.735, 9.101, 11.646], [3.961, 8.665, 12.602], [8.625, 1.405, 6.078], [8.38, 3.419, 16.723], [2.862, 2.906, 7.118], [1.826, 6.92, 8.47], [10.411, 3.842, 6.028], [6.698, 8.146, 14.597], [6.499, 3.457, 7.351], [7.624, 4.631, 7.395], [4.256, 3.054, 6.196], [7.015, 5.874, 6.571], [8.949, 10.359, 5.655], [8.031, 7.138, 12.569], [7.37, 8.236, 5.529], [9.431, 0.217, 11.731], [3.783, 0.12, 7.225], [2.437, 4.171, 9.903], [3.461, 9.398, 6.194], [8.857, 7.81, 11.248], [7.291, 8.768, 8.736], [8.755, 1.414, 7.721], [0.606, 5.016, 13.264], [7.708, 3.024, 15.307], [7.912, 3.883, 10.194], [8.124, 0.285, 12.684], [6.477, 4.289, 12.925], [2.096, 7.242, 5.324], [6.136, 8.044, 7.846], [7.091, 1.838, 5.592], [3.274, 4.398, 13.892], [9.135, 4.276, 6.941], [0.604, 6.722, 5.812], [6.324, 7.329, 6.382], [3.176, 3.6, 8.576], [0.247, 1.126, 12.141], [1.419, 2.976, 10.402], [7.35, 2.425, 9.764], [7.843, 4.937, 8.959], [9.776, 2.42, 5.446], [7.705, 8.078, 10.14], [1.654, 8.38, 9.221], [1.421, 3.504, 6.611], [3.222, 7.095, 7.647], [7.89, 3.915, 13.787], [3.409, 7.758, 6.169], [8.639, 8.682, 7.776], [6.529, 7.284, 13.253], [4.869, 7.239, 5.66], [3.393, 8.762, 11.092], [10.0, 7.893, 5.547], [8.78, 8.806, 6.128], [5.256, 3.249, 12.754], [7.026, 10.352, 8.983], [7.076, 4.589, 11.438], [3.63, 3.542, 12.571], [6.0, 5.746, 13.488], [3.453, 4.357, 11.171], [5.224, 0.85, 7.0], [3.758, 9.966, 8.686], [9.356, 3.778, 10.919], [3.31, 7.474, 13.518], [0.204, 5.249, 5.191], [0.657, 6.54, 7.429], [2.692, 9.504, 9.844], [5.748, 2.313, 6.479], [9.195, 0.664, 10.194], [8.7, 0.738, 18.005], [3.7, 6.011, 19.878], [7.968, 2.541, 23.804], [9.006, 2.687, 19.635], [9.945, 7.894, 16.344], [7.427, 2.479, 18.405], [4.877, 7.728, 19.693], [6.165, 8.147, 18.016], [3.73, 9.407, 19.871], [2.718, 6.046, 23.797], [10.064, 7.716, 19.653], [10.41, 2.544, 23.746], [6.156, 0.806, 18.29], [7.97, 6.04, 23.799], [2.712, 9.545, 23.801], [10.364, 7.797, 21.79], [9.115, 7.793, 23.376], [3.117, 9.526, 16.27], [6.528, 9.541, 22.276], [1.045, 2.474, 20.15], [9.116, 0.79, 23.378], [0.809, 7.392, 17.994], [7.641, 4.288, 21.987], [8.651, 6.353, 16.262], [8.676, 8.047, 18.135], [3.862, 0.792, 23.376], [5.114, 0.791, 21.792], [7.643, 0.789, 21.99], [2.418, 2.605, 18.202], [5.115, 7.79, 21.79], [3.862, 7.794, 23.373], [3.864, 4.293, 23.378], [10.201, 0.871, 19.591], [6.235, 9.523, 20.209], [1.092, 4.307, 18.171], [1.278, 6.046, 22.27], [7.513, 9.663, 18.674], [0.599, 1.611, 17.819], [6.528, 6.04, 22.275], [7.642, 7.792, 21.988], [5.114, 4.292, 21.793], [10.366, 0.792, 21.791], [0.983, 9.533, 19.902], [10.411, 6.045, 23.744], [2.35, 5.954, 18.304], [3.791, 2.6, 19.78], [2.67, 5.89, 16.143], [2.392, 7.797, 21.982], [2.393, 0.796, 21.985], [6.426, 4.256, 18.213], [6.527, 2.538, 22.276], [5.002, 4.34, 19.688], [1.276, 9.546, 22.271], [9.029, 5.822, 19.286], [4.693, 0.746, 19.723], [10.406, 9.546, 23.746], [1.279, 2.545, 22.273], [2.717, 2.545, 23.802], [6.295, 2.578, 20.168], [6.254, 6.132, 20.058], [0.994, 6.079, 20.152], [0.462, 9.632, 17.133], [5.153, 9.541, 23.744], [9.115, 4.29, 23.374], [5.159, 2.541, 23.75], [5.161, 6.045, 23.75], [7.964, 9.542, 23.809], [2.393, 4.294, 21.987], [3.684, 4.34, 18.02], [10.288, 4.318, 19.698], [10.365, 4.291, 21.788], [2.274, 9.339, 18.219], [3.264, 0.596, 15.131], [8.995, 9.631, 20.029], [4.928, 8.197, 16.133], [2.76, 2.139, 12.441], [7.351, 10.245, 14.519], [8.907, 9.545, 15.605], [5.525, 8.165, 12.342], [8.387, 1.54, 15.071], [9.827, 6.561, 11.012], [3.063, 0.679, 18.385], [1.266, 0.824, 15.022], [3.287, 2.343, 16.291], [0.544, 7.386, 14.827], [7.337, 6.187, 17.696], [3.519, 7.7, 18.02], [1.993, 6.168, 14.298], [4.452, 4.32, 15.934], [5.708, 6.122, 16.46], [5.639, 10.403, 15.436], [3.8, 10.046, 13.414], [6.119, 3.05, 15.381], [10.209, 0.748, 16.198], [9.468, 5.129, 12.352]]}, "structure_after_r2SCAN": {"cell_angstrom": [10.5, 10.5, 29.0], "elements": "Si Si O O O O Si Si O Si Si Si O O Si O O O O O Si Si Si O Si Si O O Si Si O Si O O O O O Si Si O O O O O O O O O O O Si O Si O O O Si O O O Si O O O O O O O O Si Si O O O O O Hf Hf Hf O O O Hf O O O O O Hf O Hf O Hf O O O O Hf O O Hf O Hf Hf Hf O O Hf Hf O Hf O O O O O Hf O O O O O Hf Hf Hf O Hf O Hf O O O O O O Hf O O O O O Hf O Hf Zr O Y O Zr O O O O O O O O Zr O Zr Y O O O O Zr Zr", "tags": "11101110100010000010101010011111000100001110011001001010010111100110010111211111121212222121212112221222111211222212111221212112221111222222112111111111111111111111111", "positions_angstrom": [[1.609, 1.654, 11.334], [8.078, 1.076, 9.141], [1.883, 5.666, 9.52], [2.651, 1.291, 7.187], [2.057, 0.386, 10.418], [9.78, 9.1, 11.616], [4.055, 8.709, 12.501], [8.625, 1.405, 6.078], [8.544, 3.473, 16.494], [2.862, 2.906, 7.118], [1.826, 6.92, 8.47], [10.411, 3.842, 6.028], [6.694, 8.24, 14.431], [6.499, 3.457, 7.351], [7.624, 4.631, 7.395], [4.256, 3.054, 6.196], [7.015, 5.874, 6.571], [8.949, 10.359, 5.655], [8.081, 7.122, 12.504], [7.37, 8.236, 5.529], [9.464, 0.213, 11.641], [3.783, 0.12, 7.225], [2.434, 4.182, 9.885], [3.461, 9.398, 6.194], [8.907, 7.809, 11.198], [7.291, 8.768, 8.736], [8.755, 1.414, 7.721], [0.706, 5.026, 13.125], [7.819, 3.116, 15.107], [7.901, 3.873, 10.18], [8.096, 0.317, 12.487], [6.5, 4.308, 12.872], [2.096, 7.242, 5.324], [6.136, 8.044, 7.846], [7.091, 1.838, 5.592], [3.329, 4.503, 13.773], [9.135, 4.276, 6.941], [0.604, 6.722, 5.812], [6.324, 7.329, 6.382], [3.176, 3.6, 8.576], [0.256, 1.134, 12.094], [1.424, 2.991, 10.397], [7.363, 2.4, 9.766], [7.843, 4.937, 8.959], [9.776, 2.42, 5.446], [7.728, 8.078, 10.123], [1.631, 8.396, 9.184], [1.421, 3.504, 6.611], [3.222, 7.095, 7.647], [8.002, 3.998, 13.622], [3.409, 7.758, 6.169], [8.639, 8.682, 7.776], [6.562, 7.301, 13.139], [4.869, 7.239, 5.66], [3.365, 8.701, 11.04], [10.0, 7.893, 5.547], [8.78, 8.806, 6.128], [5.278, 3.25, 12.685], [7.026, 10.352, 8.983], [7.02, 4.592, 11.358], [3.669, 3.581, 12.505], [6.031, 5.77, 13.432], [3.488, 4.373, 11.105], [5.224, 0.85, 7.0], [3.758, 9.966, 8.686], [9.35, 3.775, 10.886], [3.464, 7.596, 13.55], [0.204, 5.249, 5.191], [0.657, 6.54, 7.429], [2.68, 9.5, 9.825], [5.748, 2.313, 6.479], [9.281, 0.628, 10.091], [8.769, 0.912, 17.77], [3.778, 6.207, 19.64], [8.049, 2.749, 23.543], [9.08, 2.877, 19.39], [9.964, 8.001, 16.114], [7.504, 2.655, 18.171], [4.914, 7.941, 19.439], [6.177, 8.371, 17.758], [3.782, 9.608, 19.643], [2.799, 6.254, 23.537], [10.1, 7.892, 19.405], [10.49, 2.752, 23.486], [6.227, 1.016, 18.04], [8.05, 6.248, 23.538], [2.792, 9.753, 23.541], [10.444, 8.005, 21.53], [9.195, 8.001, 23.116], [3.108, 9.745, 16.023], [6.608, 9.749, 22.016], [1.122, 2.672, 19.892], [9.196, 0.998, 23.118], [0.806, 7.523, 17.74], [7.721, 4.496, 21.727], [8.654, 6.474, 16.073], [8.697, 8.212, 17.906], [3.942, 1.0, 23.116], [5.194, 0.999, 21.532], [7.723, 0.997, 21.73], [2.477, 2.781, 17.983], [5.195, 7.998, 21.529], [3.942, 8.002, 23.113], [3.945, 4.501, 23.118], [10.262, 1.054, 19.358], [6.295, 9.731, 19.95], [1.139, 4.476, 17.924], [1.359, 6.254, 22.01], [7.564, 9.849, 18.412], [0.693, 1.713, 17.596], [6.608, 6.248, 22.015], [7.722, 8.0, 21.728], [5.194, 4.5, 21.533], [10.446, 1.0, 21.53], [1.04, 9.748, 19.642], [10.491, 6.253, 23.483], [2.388, 6.136, 18.094], [3.868, 2.791, 19.548], [2.694, 6.039, 15.961], [2.472, 8.004, 21.722], [2.474, 1.004, 21.725], [6.507, 4.429, 17.943], [6.608, 2.746, 22.016], [5.075, 4.53, 19.432], [1.356, 9.754, 22.011], [9.088, 6.016, 19.089], [4.769, 0.936, 19.476], [10.486, 9.754, 23.486], [1.359, 2.752, 22.013], [2.797, 2.753, 23.542], [6.372, 2.788, 19.916], [6.33, 6.348, 19.761], [1.072, 6.267, 19.897], [0.491, 9.755, 16.87], [5.233, 9.749, 23.484], [9.196, 4.498, 23.114], [5.239, 2.749, 23.49], [5.241, 6.253, 23.489], [8.044, 9.75, 23.549], [2.473, 4.502, 21.727], [3.729, 4.518, 17.807], [10.344, 4.507, 19.452], [10.445, 4.498, 21.528], [2.316, 9.569, 17.967], [3.258, 0.799, 14.862], [9.043, 9.814, 19.777], [4.869, 8.356, 15.878], [2.781, 2.174, 12.433], [7.343, 10.325, 14.339], [8.922, 9.648, 15.405], [5.577, 8.135, 12.161], [8.41, 1.617, 14.828], [9.88, 6.574, 10.931], [3.166, 0.872, 18.146], [1.28, 0.998, 14.801], [3.344, 2.508, 16.055], [0.532, 7.457, 14.57], [7.325, 6.414, 17.512], [3.516, 7.906, 17.792], [2.035, 6.269, 14.139], [4.538, 4.492, 15.76], [5.682, 6.32, 16.305], [5.672, 10.547, 15.27], [3.936, 10.139, 13.218], [6.234, 3.25, 15.165], [10.222, 0.88, 15.989], [9.535, 5.148, 12.289]]}, "run_times": ["melt and quench of 2 cells with the learned potential PET-MAD, 64 runs (167 atoms): 2,131 to 6,857 s each on 4 vCPUs (AMD EPYC, Intel Xeon).", "r²SCAN relaxation, 127 runs (167 atoms): 118 to 1,053 s each on 16 vCPUs (AMD EPYC, Intel Xeon).", "HSE06 single point, 4 runs (167 atoms): 379 to 1,100 s each on 16 vCPUs (AMD EPYC)."]}